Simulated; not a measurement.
{"subject": "Diffusion of Mg along the coincidence interface of Ru(0001) with β-Si3N4(0001)", "series": ["Solutes and the host's own atoms diffusing along the coincidence interface of Ru(0001) with β-Si3N4(0001), in which the moving element changes", "Diffusion of Mg along interfaces of Ru (hcp), in which the liner or cap changes"], "method": "Plane-wave PAW r²SCAN in our DFT code, at a cutoff of 510 eV, with no spin–orbit coupling, zero-point energy, tunnelling or entropy. The periodic cell has 318 sites and one defect, 13.5 Å from its images. Its size is fixed, as are the atoms at its second interface, 12.5 Å away. The perfect crystal's cell has 96 sites, and meshes that are about as dense. A learned potential proposed the defect's forms and the hops between them, some of several atoms at once, from 4.5 Å into the Ru, where heights are negative, to 1.0 Å beyond the interface. The guest wasn't tried on the sites of the Si3N4 or inside that, where it may lie lower. An optimiser of ours then relaxed on r²SCAN's forces the forms that might be lowest, and the forms and saddles of the lowest routes, aiming at 0.03 eV/Å, on 2 k-points and with a Gaussian smearing of 0.25 eV. Those runs had no spin. It passed by those of the host's hops that the potential, corrected by the case's DFT results, put about 0.3 eV or more under their route's top. For some lesser hop it found only a path that stays under the route's top, and no saddle. Hops in which atoms pass from site to site in a ring round the cell were left out. Each relaxed hop was traced from end to end, in steps that move no atom by more than about 1 Å, so a short one may have no points but its ends and its top. No frequencies were calculated. Each energy is a single point on 16 k-points, with a search for lower electronic states, extrapolated from a smearing of 0.15 eV. There the program solves a few k-points and interpolates to the rest, and the search's trials take a coarser mesh. The other methods are such single points on r²SCAN's deciding structures, on 16 k-points, scaled to their own volume of Ru: PBEsol (480 eV, lengths × 0.9954) and RPBE (480 eV, lengths × 1.0116). Lengths, charges and moments are r²SCAN's. A route is a chain of hops that carries Mg on without end, at least partly along the named direction, and its migration barrier is its highest point over that defect's lowest form. A guest and its vacancy or extra atom travel together, within about half the cell's width, so routes on which they part are left out. Each activation energy counts from the lowest state in its own cell, so where the interface binds the mover it can have a higher one than the crystal and still carry more. An activation energy adds the cost of forming that defect from the lowest state of Mg in the same cell, with the host's atoms taken from or given to the perfect crystal.", "known_errors": "In random cases without a gap, a second search, twice as hard and on another potential, changed the easiest direction's value by 0.03 eV on average (2% of the mean value), and by over 0.1 eV in 4 of 32, and the other direction's by 0.02 eV on average (1% of the mean value), and by over 0.1 eV in 3 of 32. In tests, mostly of metals' grain boundaries, a new search in a cell of about twice the area changed the easiest direction's value by 0.15 eV on average (8% of the mean value), and by over 0.1 eV in 7 of 12, and the other direction's by 0.13 eV on average (6% of the mean value), and by over 0.1 eV in 3 of 11. One ordered boundary or interface at 0 K isn't a real one, which is more disordered and has many routes.", "lab_check": "This sort missed its lab check, of activation energies along wires' interfaces. Differences between liners or caps were off by 0.39 eV, or 128% of their measured size. Real liners and caps are often amorphous, and ours are crystals.", "clean_interface": {"method": "r²SCAN", "surface_cells_of_wire_and_partner": [25, 3], "angle_between_their_shortest_lattice_vectors_deg": 30.0, "wire_strain_percent": 0, "partner_principal_strains_percent": [2.6, 2.6], "wire_thickness_A": 12.5, "partner_thickness_A": 12.0, "wire_atoms_in_a_full_layer": 25, "wire_atoms_added_at_the_interface": 0, "wires_outer_layers": [{"atoms": 25, "spacing_from_the_partners_first_layer_A": 2.01}], "pairs_across_the_interface": {"Ru-N": {"shortest_A": 2.09, "within_2.6_A": {"pairs_per_nm2": 11.4, "mean_A": 2.26}}, "Ru-Si": {"shortest_A": 2.3, "within_3.08_A": {"pairs_per_nm2": 17.1, "mean_A": 2.69}}}, "work_of_separation_J_m2": 2.63, "work_of_parting_one_layer_within_the_wire_J_m2": 5.14, "found_by": "learned potentials' searches over translations and the number of the wire's atoms, with the lowest forms relaxed in r²SCAN. The orientation and termination were chosen, and the interface was kept sharp."}, "doubts": ["Some of these results are doubtful; see the notes after them."], "in_the_perfect_crystal": [{"defect": "Mg on a site", "searched": {"PET-MAD": {"starts": 5, "forms": 1}, "r²SCAN": {"forms": 1}}, "forms": [{"form": "A", "Mg": {"neighbours_A": {"Ru": [2.69, 2.69, 2.69, 2.69, 2.69, 2.69, 2.74, 2.74, 2.74, 2.74, 2.74, 2.74]}, "next_atom_beyond_those_A": 3.77, "Voronoi_volume_A3": 14.1, "from_the_nearest_Ru_site_A": 0.0, "Bader_charge_e": 1.6}, "over_the_lowest_form_eV": {"r²SCAN": 0.0}}], "lowest_form_over_the_lowest_state_of_Mg_here_eV": {"r²SCAN": 0.0, "PBEsol": 0.0, "RPBE": 0.0}}, {"defect": "Mg in place of Ru, with one Ru vacancy", "searched": {"PET-MAD": {"starts": 40, "forms": 9, "paths": 32}, "r²SCAN": {"forms": 5, "paths": 3, "further_tops_looked_at": 1}}, "forms": [{"form": "A", "Mg": {"neighbours_A": {"Ru": [2.64, 2.65, 2.68, 2.68, 2.73, 2.73, 2.73, 2.78, 2.79, 2.8, 2.81]}, "next_atom_beyond_those_A": 3.66, "Voronoi_volume_A3": 15.7, "from_the_nearest_Ru_site_A": 0.15, "Bader_charge_e": 1.59}, "emptiest_Ru_site_before_it_was_emptied": {"neighbours_A": {"Ru": [2.64, 2.64, 2.64, 2.64, 2.64, 2.64, 2.7, 2.7, 2.7, 2.7, 2.7, 2.7]}, "next_atom_beyond_those_A": 3.78, "Voronoi_volume_A3": 13.5}, "nearest_atom_to_that_site_now_A": 2.5, "Mg_to_that_A": 2.5, "over_the_lowest_form_eV": {"r²SCAN": 0.0}}, {"form": "B", "Mg": {"neighbours_A": {"Ru": [2.66, 2.66, 2.68, 2.68, 2.69, 2.72, 2.74, 2.74, 2.78, 2.79, 2.87]}, "next_atom_beyond_those_A": 3.66, "Voronoi_volume_A3": 15.6, "from_the_nearest_Ru_site_A": 0.12, "Bader_charge_e": 1.58}, "emptiest_Ru_site_before_it_was_emptied": {"neighbours_A": {"Ru": [2.64, 2.64, 2.64, 2.64, 2.64, 2.64, 2.7, 2.7, 2.7, 2.7, 2.7, 2.7]}, "next_atom_beyond_those_A": 3.78, "Voronoi_volume_A3": 13.5}, "nearest_atom_to_that_site_now_A": 2.59, "Mg_to_that_A": 2.59, "over_the_lowest_form_eV": {"r²SCAN": 0.07}}, {"form": "C", "Mg": {"neighbours_A": {"Ru": [2.69, 2.69, 2.69, 2.69, 2.69, 2.69, 2.73, 2.74, 2.74, 2.74, 2.74, 2.75]}, "next_atom_beyond_those_A": 3.76, "Voronoi_volume_A3": 14.1, "from_the_nearest_Ru_site_A": 0.0, "Bader_charge_e": 1.6}, "emptiest_Ru_site_before_it_was_emptied": {"neighbours_A": {"Ru": [2.64, 2.64, 2.64, 2.64, 2.64, 2.64, 2.7, 2.7, 2.7, 2.7, 2.7, 2.7]}, "next_atom_beyond_those_A": 3.78, "Voronoi_volume_A3": 13.5}, "nearest_atom_to_that_site_now_A": 2.61, "Mg_to_that_A": 4.68, "over_the_lowest_form_eV": {"r²SCAN": 0.22}}], "lowest_form_over_the_lowest_state_of_Mg_here_eV": {"r²SCAN": 2.55, "PBEsol": 2.73, "RPBE": 2.38}, "main_hops": [{"hop": 1, "between_forms": ["B", "B"], "atoms_that_move_A": [["Mg", 2.47]], "Mg_at_the_top": {"neighbours_A": {"Ru": [2.43, 2.48, 2.49, 2.56, 2.89, 2.89, 2.89, 2.89]}, "next_atom_beyond_those_A": 3.48, "Voronoi_volume_A3": 17.4, "Bader_charge_e": 1.58}, "top_over_its_two_ends_eV": {"r²SCAN": [0.76, 0.76]}, "top_over_the_lowest_form_eV": {"r²SCAN": 0.83}}, {"hop": 2, "between_forms": ["B", "B"], "atoms_that_move_A": [["Ru", 2.77]], "Ru_at_the_top": {"neighbours_A": {"Ru": [2.37, 2.45, 2.45, 2.82, 2.82, 2.82, 2.82], "Mg": [2.58]}, "next_atom_beyond_those_A": 3.48, "Voronoi_volume_A3": 16.9, "Bader_charge_e": -0.11}, "top_over_its_two_ends_eV": {"r²SCAN": [2.22, 2.22]}, "top_over_the_lowest_form_eV": {"r²SCAN": 2.3}}, {"hop": 3, "between_forms": ["B", "C"], "atoms_that_move_A": [["Ru", 2.62]], "Ru_at_the_top": {"neighbours_A": {"Ru": [2.4, 2.44, 2.44, 2.53, 2.81, 2.81, 2.83, 2.83]}, "next_atom_beyond_those_A": 3.47, "Voronoi_volume_A3": 16.8, "Bader_charge_e": 0.06}, "top_over_its_two_ends_eV": {"r²SCAN": [2.27, 2.12]}, "top_over_the_lowest_form_eV": {"r²SCAN": 2.34}}], "lowest_route_in_any_direction": {"hops_in_a_repeat": 5, "repeat_A": 2.7, "highest_hop": 3, "migration_barrier_eV": {"r²SCAN": 2.34, "PBEsol": 2.43, "RPBE": 2.16}}}, {"defect": "Mg as an interstitial, or on a site beside an interstitial Ru atom", "not_calculated": "The learned potential put this defect's forms, and any routes that it found, over 1 eV above another's."}], "at_the_interface": [{"defect": "Mg on a site", "searched": {"PET-MAD": {"starts": 34, "forms": 18}, "r²SCAN": {"forms": 1}}, "forms": [{"form": "A", "Mg": {"height_A": -0.08, "neighbours_A": {"N": [2.26, 2.7, 2.7, 2.71], "Ru": [2.76, 2.77, 2.77, 2.86, 2.86, 2.86], "Si": [3.03, 3.03, 3.03]}, "next_atom_beyond_those_A": 3.32, "Voronoi_volume_A3": 15.7, "from_the_nearest_Ru_site_A": 0.94, "Bader_charge_e": 1.64}, "over_the_lowest_form_eV": {"r²SCAN": 0.0}}], "lowest_form_over_the_lowest_state_of_Mg_here_eV": {"r²SCAN": 0.0, "PBEsol": 0.0, "RPBE": 0.0}}, {"defect": "Mg in place of Ru, with one Ru vacancy", "searched": {"PET-MAD": {"starts": 292, "forms": 265, "paths": 216}, "r²SCAN": {"forms": 13, "paths": 7, "further_tops_looked_at": 2}}, "forms": [{"form": "A", "Mg": {"height_A": -0.11, "neighbours_A": {"N": [2.33, 2.35]}, "next_atom_beyond_those_A": 2.73, "Voronoi_volume_A3": 17.0, "from_the_nearest_Ru_site_A": 0.98, "Bader_charge_e": 1.64}, "emptiest_Ru_site_before_it_was_emptied": {"height_A": -0.91, "neighbours_A": {"N": [2.38, 2.84], "Si": [2.49, 2.83], "Ru": [2.58, 2.6, 2.61, 2.68, 2.7, 2.71, 2.73, 2.83, 2.87]}, "next_atom_beyond_those_A": 3.63, "Voronoi_volume_A3": 13.4}, "nearest_atom_to_that_site_now_A": 2.4, "Mg_to_that_A": 2.4, "over_the_lowest_form_eV": {"r²SCAN": 0.0}}, {"form": "B", "Mg": {"height_A": -0.56, "neighbours_A": {"N": [1.99]}, "next_atom_beyond_those_A": 2.75, "Voronoi_volume_A3": 16.7, "from_the_nearest_Ru_site_A": 0.43, "Bader_charge_e": 1.62}, "emptiest_Ru_site_before_it_was_emptied": {"height_A": -0.96, "neighbours_A": {"N": [2.49], "Ru": [2.56, 2.62, 2.62, 2.63, 2.66, 2.68, 2.71, 2.82, 2.85], "Si": [2.62]}, "next_atom_beyond_those_A": 3.4, "Voronoi_volume_A3": 14.9}, "nearest_atom_to_that_site_now_A": 2.58, "Mg_to_that_A": 2.66, "over_the_lowest_form_eV": {"r²SCAN": 0.7}}, {"form": "C", "Mg": {"height_A": -0.59, "neighbours_A": {"N": [2.02]}, "next_atom_beyond_those_A": 2.71, "Voronoi_volume_A3": 16.6, "from_the_nearest_Ru_site_A": 0.43, "Bader_charge_e": 1.62}, "emptiest_Ru_site_before_it_was_emptied": {"height_A": -1.18, "neighbours_A": {"Si": [2.3], "Ru": [2.5, 2.52, 2.55, 2.63, 2.64, 2.65, 2.67, 2.69, 2.83]}, "next_atom_beyond_those_A": 3.07, "Voronoi_volume_A3": 13.3}, "nearest_atom_to_that_site_now_A": 2.2, "Mg_to_that_A": 2.72, "over_the_lowest_form_eV": {"r²SCAN": 1.14}}, {"form": "D", "Mg": {"height_A": -0.47, "neighbours_A": {"N": [2.05]}, "next_atom_beyond_those_A": 2.7, "Voronoi_volume_A3": 17.7, "from_the_nearest_Ru_site_A": 0.62, "Bader_charge_e": 1.61}, "emptiest_Ru_site_before_it_was_emptied": {"height_A": -0.98, "neighbours_A": {"N": [2.15], "Ru": [2.56, 2.62, 2.62, 2.63, 2.64, 2.69, 2.7, 2.82, 2.82]}, "next_atom_beyond_those_A": 3.19, "Voronoi_volume_A3": 14.2}, "nearest_atom_to_that_site_now_A": 2.28, "Mg_to_that_A": 2.56, "over_the_lowest_form_eV": {"r²SCAN": 1.27}}, {"form": "E", "Mg": {"height_A": -0.58, "neighbours_A": {"N": [2.06]}, "next_atom_beyond_those_A": 2.6, "Voronoi_volume_A3": 17.2, "from_the_nearest_Ru_site_A": 0.46, "Bader_charge_e": 1.62}, "emptiest_Ru_site_before_it_was_emptied": {"height_A": -0.98, "neighbours_A": {"N": [2.15], "Ru": [2.56, 2.62, 2.62, 2.63, 2.64, 2.69, 2.7, 2.82, 2.82]}, "next_atom_beyond_those_A": 3.19, "Voronoi_volume_A3": 14.2}, "nearest_atom_to_that_site_now_A": 2.35, "Mg_to_that_A": 2.35, "over_the_lowest_form_eV": {"r²SCAN": 1.35}}], "lowest_form_over_the_lowest_state_of_Mg_here_eV": {"r²SCAN": 1.07, "PBEsol": 1.24, "RPBE": 1.0}, "main_hops": [{"hop": 1, "between_forms": ["B", "E"], "atoms_that_move_A": [["Mg", 2.38]], "Mg_at_the_top": {"height_A": -0.7, "neighbours_A": {"N": [1.95]}, "next_atom_beyond_those_A": 2.49, "Voronoi_volume_A3": 18.7, "Bader_charge_e": 1.62}, "top_over_its_two_ends_eV": {"r²SCAN": [0.88, 0.23]}, "top_over_the_lowest_form_eV": {"r²SCAN": 1.58}}, {"hop": 2, "between_forms": ["C", "D"], "atoms_that_move_A": [["Ru", 2.66]], "Ru_at_the_top": {"height_A": -0.88, "neighbours_A": {"Si": [2.35], "Ru": [2.47, 2.52, 2.75, 3.0], "Mg": [2.55], "N": [2.71]}, "next_atom_beyond_those_A": 3.12, "Voronoi_volume_A3": 16.6, "Bader_charge_e": -0.43}, "top_over_its_two_ends_eV": {"r²SCAN": [1.55, 1.42]}, "top_over_the_lowest_form_eV": {"r²SCAN": 2.69}}], "lowest_route_along_[2-1-10]": {"hops_in_a_repeat": 23, "repeat_A": {"[2-1-10]": 6.76, "[01-10]": 11.71}, "highest_hop": 2, "migration_barrier_eV": {"r²SCAN": 2.69, "PBEsol": 2.74, "RPBE": 2.53}}, "lowest_route_along_[01-10]": {"hops_in_a_repeat": 23, "repeat_A": {"[2-1-10]": 6.76, "[01-10]": 11.71}, "highest_hop": 2, "migration_barrier_eV": {"r²SCAN": 2.69, "PBEsol": 2.74, "RPBE": 2.53}}}, {"defect": "Mg as an interstitial, or on a site beside an interstitial Ru atom", "searched": {"PET-MAD": {"starts": 268, "forms": 95, "paths": 1005}, "r²SCAN": {"forms": 14, "paths": 7, "further_tops_looked_at": 15}}, "forms": [{"form": "A", "Mg": {"height_A": 0.66, "neighbours_A": {"N": [1.94, 2.32, 2.34, 2.36], "Ru": [2.44, 2.45, 2.45], "Si": [2.6, 2.61, 2.61]}, "next_atom_beyond_those_A": 3.41, "Voronoi_volume_A3": 12.1, "from_the_nearest_Ru_site_A": 2.31, "Bader_charge_e": 1.64}, "over_the_lowest_form_eV": {"r²SCAN": 0.0}}, {"form": "B", "Mg": {"height_A": 0.7, "neighbours_A": {"N": [2.01, 2.06, 2.17], "Si": [2.34], "Ru": [2.35, 2.43]}, "next_atom_beyond_those_A": 2.59, "Voronoi_volume_A3": 11.5, "from_the_nearest_Ru_site_A": 2.12, "Bader_charge_e": 1.64}, "over_the_lowest_form_eV": {"r²SCAN": 0.05}}, {"form": "C", "Mg": {"height_A": -1.05, "neighbours_A": {"Ru": [2.43, 2.6, 2.61, 2.62, 2.71, 2.71, 2.72, 2.73, 2.79, 3.03], "Si": [2.67], "N": [2.68]}, "next_atom_beyond_those_A": 3.39, "Voronoi_volume_A3": 13.8, "from_the_nearest_Ru_site_A": 0.17, "Bader_charge_e": 1.59}, "Ru_atom_farthest_off_a_site": {"height_A": 0.89, "neighbours_A": {"N": [2.07, 2.11]}, "next_atom_beyond_those_A": 2.43, "Voronoi_volume_A3": 14.1, "from_the_nearest_Ru_site_A": 2.29}, "Mg_to_that_A": 2.43, "host_atoms_well_off_their_sites": 1, "over_the_lowest_form_eV": {"r²SCAN": 1.5}}, {"form": "D", "Mg": {"height_A": -1.05, "neighbours_A": {"Ru": [2.35, 2.52, 2.58, 2.6, 2.66, 2.69, 2.78, 2.88, 2.9], "Si": [2.9], "N": [2.98]}, "next_atom_beyond_those_A": 3.22, "Voronoi_volume_A3": 14.3, "from_the_nearest_Ru_site_A": 0.36, "Bader_charge_e": 1.58}, "Ru_atom_farthest_off_a_site": {"height_A": 0.44, "neighbours_A": {"N": [2.02, 2.12], "Ru": [2.16], "Mg": [2.35], "Si": [2.36]}, "next_atom_beyond_those_A": 2.67, "Voronoi_volume_A3": 12.5, "from_the_nearest_Ru_site_A": 1.86}, "Mg_to_that_A": 2.35, "host_atoms_well_off_their_sites": 1, "over_the_lowest_form_eV": {"r²SCAN": 2.08}}], "main_hops": [{"hop": 1, "between_forms": ["C", "D"], "atoms_that_move_A": [["Mg", 2.39], ["Ru", 2.23], ["Ru", 2.05]], "Mg_at_the_top": {"height_A": -1.1, "neighbours_A": {"Ru": [2.38, 2.44, 2.44, 2.48, 2.53, 2.82, 2.99], "Si": [2.68], "N": [2.82]}, "next_atom_beyond_those_A": 3.15, "Voronoi_volume_A3": 14.3, "Bader_charge_e": 1.56, "moment_muB": 0.0}, "top_over_its_two_ends_eV": {"r²SCAN": [2.03, 1.45]}, "top_over_the_lowest_form_eV": {"r²SCAN": 3.53}}], "lowest_route_along_[2-1-10]": {"hops_in_a_repeat": 19, "repeat_A": {"[2-1-10]": 13.52, "[01-10]": 0.0}, "highest_hop": 1, "migration_barrier_eV": {"r²SCAN": 3.53, "PBEsol": 3.48, "RPBE": 3.43}}, "lowest_route_along_[01-10]": {"hops_in_a_repeat": 19, "repeat_A": {"[2-1-10]": 6.76, "[01-10]": 11.71}, "highest_hop": 1, "migration_barrier_eV": {"r²SCAN": 3.53, "PBEsol": 3.48, "RPBE": 3.43}}}], "result": {"in the perfect crystal": {"carried_in_r²SCAN_by": "Mg in place of Ru, with one Ru vacancy", "activation_energy_eV": {"r²SCAN": 4.9, "PBEsol": 5.16, "RPBE": 4.54}}, "along [2-1-10]": {"carried_in_r²SCAN_by": "Mg in place of Ru, with one Ru vacancy", "activation_energy_eV": {"r²SCAN": 3.76, "PBEsol": 3.98, "RPBE": 3.53}}, "along [01-10]": {"carried_in_r²SCAN_by": "Mg in place of Ru, with one Ru vacancy", "activation_energy_eV": {"r²SCAN": 3.76, "PBEsol": 3.98, "RPBE": 3.53}}, "segregation_energy_eV_negative_if_bound": {"r²SCAN": -1.99, "PBEsol": -2.09, "RPBE": -1.86}, "easiest_top_over_the_lowest_state_in_the_perfect_crystal_eV": {"r²SCAN": 1.77, "PBEsol": 1.89, "RPBE": 1.67}, "easiest_direction_less_the_perfect_crystal_eV": {"r²SCAN": -1.14, "PBEsol": -1.18, "RPBE": -1.01}, "agreement": "The methods agree on the sign. In r²SCAN, PBEsol and RPBE the activation energy is lower along the interface. They span 0.17 eV, or 14% of the largest.", "with_the_segregation_energy_counted": {"about": "That difference plus the segregation energy is the change in the activation energy of the flux of Mg, while it's dilute and in equilibrium with the perfect crystal. A strongly bound one soon fills its sites, and then gains less.", "easiest_direction_less_the_perfect_crystal_eV": {"r²SCAN": -3.12, "PBEsol": -3.27, "RPBE": -2.87}, "agreement": "The methods agree on the sign. In r²SCAN, PBEsol and RPBE that flux has a lower activation energy along the interface. They span 0.40 eV, or 12% of the largest."}, "second_code": "On the same structures and the relaxations' k-points, r²SCAN gives the easiest route a migration barrier of 2.71 eV in our DFT code and 2.70 eV in VASP, 0% apart.", "log10_rates": {"about": "The common logarithm of (kT/h) exp(−E/kT), per second, with that activation energy as E. The prefactor is assumed, and entropies and correlation are left out, so it may be off by a few powers of ten.", "at_100_C": {"easiest direction": {"r²SCAN": -37.9, "PBEsol": -40.9, "RPBE": -34.8, "spread": 6.1}, "perfect crystal": {"r²SCAN": -53.3, "PBEsol": -56.8, "RPBE": -48.4, "spread": 8.4}}, "at_400_C": {"easiest direction": {"r²SCAN": -15.0, "PBEsol": -16.7, "RPBE": -13.3, "spread": 3.4}, "perfect crystal": {"r²SCAN": -23.5, "PBEsol": -25.5, "RPBE": -20.8, "spread": 4.7}}}}, "structures": {"of": "Mg in place of Ru, with one Ru vacancy, at the interface, relaxed in r²SCAN", "cell_A": [[13.5215, 0.0, 0.0], [-6.7608, 11.71, 0.0], [0.0, 0.0, 24.551]], "interface_at_z_A": 12.28, "symbols": "Si Si Si N N N N Si Si Si N N N N Si Si Si N N N N Si Si Si N N N N Si Si Si N N N N Si Si Si N N N N Ru Ru Ru Ru Ru Ru Ru Ru Ru Ru Ru Ru Ru Ru Ru Ru Ru Ru Ru Ru Ru Ru Ru Ru Ru Si Si Si N N N N Si Si Si N N N N Si Si Si N N N N Si Si Si N N N N Si Si Si N N N N Si Si Si N N N N Si Si Si N N N N Si Si Si N N N N Si Si Si N N N N Si Si Si N N N N Si Si Si N N N N Si Si Si N N N N Si Si Si N N N N Si Si Si N N N N Si Si Si N N N N Si Si Si N N N N Si Si Si N N N N Si Si Si N N N N Ru Ru Ru Ru Ru Ru Ru Ru Ru Ru Ru Ru Ru Ru Ru Ru Ru Ru Ru Ru Ru Ru Ru Ru Ru Ru Ru Ru Ru Ru Ru Ru Ru Ru Ru Ru Ru Ru Ru Ru Ru Ru Ru Ru Ru Ru Ru Ru Ru Ru Ru Ru Ru Ru Ru Ru Ru Ru Ru Ru Ru Ru Ru Ru Ru Ru Ru Ru Ru Ru Ru Ru Ru Ru Ru Ru Ru Ru Ru Ru Ru Ru Ru Ru Ru Ru Ru Ru Ru Ru Ru Ru Ru Ru Ru Ru Ru Ru Ru Ru Ru Ru Ru Ru Ru Ru Ru Ru Ru Ru Ru Ru Ru Ru Ru Ru Ru Ru Ru Ru Ru Ru Ru Mg", "lowest_form_A": [[5.56, 6.4, 21.94], [5.19, 9.4, 21.88], [2.72, 7.6, 21.95], [4.49, 7.79, 22.01], [11.28, 1.07, 21.82], [6.95, 1.43, 21.82], [2.04, 9.21, 21.82], [-1.22, 10.32, 21.88], [5.22, 1.65, 21.95], [-4.0, 11.5, 21.94], [4.5, 0.03, 22.01], [4.53, 5.0, 21.82], [0.17, 5.33, 21.82], [2.06, 1.39, 21.82], [-1.19, 2.46, 21.95], [-1.56, 5.52, 21.94], [9.54, 3.7, 21.88], [-2.23, 3.9, 22.01], [-2.26, 8.89, 21.8], [6.95, 9.22, 21.8], [8.83, 5.32, 21.8], [7.97, 1.47, 23.22], [1.5, 10.07, 23.22], [10.8, 0.17, 23.22], [9.01, 0.0, 23.22], [2.04, 6.82, 23.37], [6.61, 6.43, 23.38], [4.72, 10.33, 23.2], [1.08, 5.34, 23.28], [1.6, 2.17, 23.28], [4.08, 4.2, 23.28], [2.25, 3.9, 23.21], [-4.5, 10.58, 23.38], [-0.18, 10.26, 23.2], [4.88, 2.63, 23.37], [7.9, 9.18, 23.23], [8.38, 6.16, 23.23], [-2.76, 8.08, 23.23], [-4.51, 7.81, 23.18], [8.97, 2.83, 23.2], [-0.17, 2.26, 23.37], [-2.11, 6.41, 23.38], [4.95, 10.17, 0.68], [10.39, 0.82, 0.84], [9.0, 3.11, 0.68], [7.59, 5.4, 0.71], [6.31, 7.77, 0.62], [-5.88, 10.24, 0.71], [-0.46, 0.89, 0.66], [-1.81, 3.14, 0.74], [-3.13, 5.49, 0.62], [-4.51, 7.81, 0.79], [-3.19, 10.16, 0.62], [2.24, 0.79, 0.64], [0.85, 3.18, 0.82], [-0.44, 5.47, 0.64], [-1.72, 7.78, 0.71], [-0.43, 10.15, 0.68], [4.94, 0.76, 0.74], [3.58, 3.05, 0.82], [2.33, 5.48, 0.82], [1.0, 7.76, 0.66], [2.27, 10.11, 0.84], [7.61, 0.78, 0.84], [6.22, 3.07, 0.66], [4.96, 5.45, 0.64], [3.63, 7.81, 0.74], [5.65, 6.36, 13.28], [5.35, 9.51, 13.32], [2.9, 7.54, 13.33], [4.66, 7.86, 13.36], [11.34, 1.17, 13.32], [6.85, 1.38, 13.31], [2.16, 9.09, 13.32], [-1.12, 10.16, 13.29], [5.14, 1.55, 13.32], [-4.02, 11.45, 13.28], [-2.23, 11.56, 13.36], [4.52, 5.01, 13.23], [0.32, 5.33, 13.23], [2.13, 1.4, 13.24], [-1.07, 2.48, 13.26], [-1.41, 5.53, 13.22], [9.54, 3.69, 13.28], [11.35, 3.91, 13.23], [-2.11, 8.76, 13.2], [7.05, 9.32, 13.24], [8.78, 5.23, 13.23], [7.97, 1.39, 14.61], [1.62, 10.05, 14.62], [10.79, 0.23, 14.62], [9.04, -0.02, 14.54], [2.34, 6.7, 14.76], [6.6, 6.34, 14.73], [4.78, 10.34, 14.71], [1.26, 5.35, 14.67], [1.61, 2.26, 14.66], [4.04, 4.1, 14.63], [2.29, 3.9, 14.47], [-4.48, 10.64, 14.74], [-0.13, 10.21, 14.7], [4.7, 2.48, 14.72], [8.05, 9.21, 14.64], [8.34, 6.17, 14.62], [-2.69, 7.92, 14.6], [-4.45, 7.77, 14.57], [9.03, 2.81, 14.68], [-0.12, 2.48, 14.73], [-1.96, 6.34, 14.69], [5.58, 6.37, 16.14], [5.27, 9.43, 16.12], [2.8, 7.62, 16.16], [4.55, 7.81, 16.12], [11.3, 1.04, 16.11], [7.02, 1.43, 16.1], [2.07, 9.22, 16.12], [-1.17, 10.25, 16.11], [5.26, 1.61, 16.14], [-3.96, 11.51, 16.15], [4.56, -0.02, 16.11], [4.54, 4.93, 16.1], [0.27, 5.33, 16.11], [2.07, 1.42, 16.12], [-1.18, 2.46, 16.13], [-1.5, 5.49, 16.12], [9.54, 3.7, 16.11], [11.3, 3.88, 16.09], [-2.2, 8.81, 16.07], [7.03, 9.23, 16.09], [8.82, 5.31, 16.09], [8.0, 1.42, 17.53], [1.57, 10.09, 17.54], [10.8, 0.18, 17.54], [9.04, -0.01, 17.53], [2.27, 6.76, 17.59], [6.56, 6.35, 17.58], [4.78, 10.28, 17.55], [1.24, 5.33, 17.55], [1.56, 2.28, 17.55], [4.04, 4.08, 17.54], [2.28, 3.9, 17.51], [-4.49, 10.66, 17.58], [-0.2, 10.25, 17.55], [4.77, 2.47, 17.58], [8.0, 9.22, 17.53], [8.33, 6.18, 17.52], [-2.72, 7.98, 17.51], [-4.48, 7.79, 17.52], [9.03, 2.86, 17.55], [-0.2, 2.45, 17.58], [-1.99, 6.36, 17.56], [5.57, 6.37, 19.02], [5.24, 9.42, 18.99], [2.77, 7.61, 19.04], [4.53, 7.8, 19.03], [11.3, 1.03, 18.98], [7.0, 1.45, 18.97], [2.03, 9.22, 18.99], [-1.2, 10.28, 18.98], [5.24, 1.61, 19.02], [-3.99, 11.52, 19.03], [4.52, -0.0, 19.03], [4.54, 4.93, 18.98], [0.24, 5.34, 18.98], [2.03, 1.42, 18.99], [-1.19, 2.47, 19.02], [-1.52, 5.51, 19.01], [9.53, 3.71, 18.99], [-2.23, 3.9, 19.02], [-2.22, 8.83, 18.95], [7.0, 9.25, 18.96], [8.8, 5.32, 18.97], [7.98, 1.44, 20.41], [1.53, 10.09, 20.41], [10.78, 0.18, 20.41], [9.02, -0.0, 20.44], [2.25, 6.76, 20.47], [6.55, 6.37, 20.47], [4.74, 10.27, 20.42], [1.22, 5.33, 20.42], [1.54, 2.28, 20.42], [4.02, 4.09, 20.42], [2.26, 3.9, 20.44], [-4.5, 10.66, 20.47], [-0.22, 10.28, 20.42], [4.74, 2.48, 20.46], [7.98, 9.23, 20.4], [8.3, 6.19, 20.4], [-2.74, 7.99, 20.39], [-4.5, 7.8, 20.42], [9.03, 2.86, 20.42], [-0.21, 2.46, 20.47], [-2.02, 6.38, 20.46], [3.63, 10.94, 2.86], [8.99, 1.58, 2.86], [7.64, 3.89, 2.76], [6.3, 6.27, 2.85], [4.98, 8.6, 2.74], [6.3, 10.95, 2.77], [11.73, 1.58, 2.78], [10.34, 3.92, 2.74], [9.01, 6.2, 2.76], [7.62, 8.62, 2.76], [-4.5, 10.92, 2.85], [0.91, 1.54, 2.78], [-0.5, 3.95, 2.81], [-1.83, 6.24, 2.84], [-3.12, 8.61, 2.76], [-1.81, 10.9, 2.74], [3.59, 1.51, 2.8], [2.25, 3.91, 2.83], [0.87, 6.25, 2.78], [-0.44, 8.59, 2.77], [0.89, 10.9, 2.86], [6.28, 1.57, 2.79], [4.96, 3.93, 2.78], [3.65, 6.26, 2.81], [2.25, 8.57, 2.79], [4.96, 10.14, 4.92], [10.36, 0.8, 4.93], [9.0, 3.15, 4.92], [7.65, 5.46, 4.91], [6.29, 7.82, 4.92], [7.64, 10.16, 4.91], [-0.47, 0.79, 4.94], [11.69, 3.13, 4.94], [10.34, 5.46, 4.93], [-4.52, 7.82, 4.9], [-3.16, 10.16, 4.92], [2.24, 0.79, 4.93], [0.87, 3.12, 4.93], [-0.47, 5.48, 4.93], [-1.82, 7.82, 4.9], [-0.48, 10.15, 4.92], [4.94, 0.78, 4.93], [3.6, 3.13, 4.94], [2.23, 5.48, 4.95], [0.89, 7.81, 4.93], [2.25, 10.14, 4.93], [7.63, 0.79, 4.93], [6.29, 3.13, 4.92], [4.95, 5.47, 4.93], [3.6, 7.82, 4.94], [3.58, 10.93, 7.08], [9.0, 1.57, 7.08], [7.65, 3.91, 7.06], [6.3, 6.25, 7.09], [4.92, 8.6, 7.07], [6.28, 10.93, 7.07], [11.71, 1.55, 7.08], [10.35, 3.9, 7.07], [9.0, 6.28, 7.04], [7.66, 8.59, 7.04], [-4.54, 10.95, 7.09], [0.88, 1.58, 7.1], [-0.46, 3.91, 7.1], [-1.82, 6.27, 7.09], [-3.19, 8.6, 7.04], [-1.82, 10.96, 7.07], [3.59, 1.6, 7.1], [2.22, 3.92, 7.08], [0.88, 6.26, 7.1], [-0.47, 8.61, 7.07], [0.88, 10.95, 7.08], [6.29, 1.6, 7.1], [4.93, 3.91, 7.09], [3.56, 6.25, 7.1], [2.22, 8.59, 7.1], [4.92, 10.15, 9.21], [10.34, 0.78, 9.2], [8.99, 3.12, 9.2], [7.71, 5.47, 9.15], [6.3, 7.83, 9.14], [7.6, 10.11, 9.15], [-0.46, 0.76, 9.25], [-1.76, 3.09, 9.16], [10.32, 5.49, 9.14], [-4.54, 7.82, 9.23], [-3.19, 10.16, 9.16], [2.22, 0.84, 9.18], [0.86, 3.14, 9.25], [-0.46, 5.45, 9.2], [-1.86, 7.9, 9.15], [-0.48, 10.18, 9.21], [4.94, 0.87, 9.21], [3.57, 3.19, 9.26], [2.16, 5.44, 9.29], [0.83, 7.84, 9.22], [2.21, 10.15, 9.22], [7.64, 0.8, 9.2], [6.31, 3.18, 9.24], [4.91, 5.46, 9.17], [3.51, 7.79, 9.22], [3.52, 10.95, 11.26], [9.02, 1.52, 11.26], [7.68, 4.01, 11.31], [6.36, 6.28, 11.11], [4.87, 8.45, 11.23], [6.36, 10.87, 11.32], [11.69, 1.4, 11.28], [10.57, 3.92, 11.16], [9.02, 6.2, 11.31], [7.58, 8.59, 11.31], [-4.56, 10.92, 11.12], [0.88, 1.48, 11.43], [-1.89, 6.32, 11.12], [-3.14, 8.65, 11.3], [-1.92, 11.08, 11.22], [3.53, 1.69, 11.35], [0.74, 6.28, 11.34], [-0.57, 8.58, 11.33], [0.91, 11.0, 11.26], [6.4, 1.66, 11.28], [4.95, 3.99, 11.34], [3.52, 6.17, 11.36], [2.1, 8.64, 11.29], [1.91, 3.95, 12.17]], "top_of_the_easiest_route_A": [[5.56, 6.4, 21.94], [5.19, 9.4, 21.88], [2.72, 7.6, 21.95], [4.49, 7.79, 22.01], [11.28, 1.07, 21.82], [6.95, 1.43, 21.82], [2.04, 9.21, 21.82], [-1.22, 10.32, 21.88], [5.22, 1.65, 21.95], [-4.0, 11.5, 21.94], [4.5, 0.03, 22.01], [4.53, 5.0, 21.82], [0.17, 5.33, 21.82], [2.06, 1.39, 21.82], [-1.19, 2.46, 21.95], [-1.56, 5.52, 21.94], [9.54, 3.7, 21.88], [-2.23, 3.9, 22.01], [-2.26, 8.89, 21.8], [6.95, 9.22, 21.8], [8.83, 5.32, 21.8], [7.97, 1.47, 23.22], [1.5, 10.07, 23.22], [10.8, 0.17, 23.22], [9.01, 0.0, 23.22], [2.04, 6.82, 23.37], [6.61, 6.43, 23.38], [4.72, 10.33, 23.2], [1.08, 5.34, 23.28], [1.6, 2.17, 23.28], [4.08, 4.2, 23.28], [2.25, 3.9, 23.21], [-4.5, 10.58, 23.38], [-0.18, 10.26, 23.2], [4.88, 2.63, 23.37], [7.9, 9.18, 23.23], [8.38, 6.16, 23.23], [-2.76, 8.08, 23.23], [-4.51, 7.81, 23.18], [8.97, 2.83, 23.2], [-0.17, 2.26, 23.37], [-2.11, 6.41, 23.38], [4.95, 10.17, 0.68], [10.39, 0.82, 0.84], [9.0, 3.11, 0.68], [7.59, 5.4, 0.71], [6.31, 7.77, 0.62], [-5.88, 10.24, 0.71], [-0.46, 0.89, 0.66], [-1.81, 3.14, 0.74], [-3.13, 5.49, 0.62], [-4.51, 7.81, 0.79], [-3.19, 10.16, 0.62], [2.24, 0.79, 0.64], [0.85, 3.18, 0.82], [-0.44, 5.47, 0.64], [-1.72, 7.78, 0.71], [-0.43, 10.15, 0.68], [4.94, 0.76, 0.74], [3.58, 3.05, 0.82], [2.33, 5.48, 0.82], [1.0, 7.76, 0.66], [2.27, 10.11, 0.84], [7.61, 0.78, 0.84], [6.22, 3.07, 0.66], [4.96, 5.45, 0.64], [3.63, 7.81, 0.74], [5.67, 6.42, 13.21], [5.28, 9.51, 13.3], [2.83, 7.53, 13.33], [4.59, 7.86, 13.32], [11.33, 1.18, 13.33], [6.83, 1.36, 13.33], [2.12, 9.09, 13.32], [-1.16, 10.16, 13.31], [5.12, 1.54, 13.32], [-4.06, 11.43, 13.25], [-2.26, 11.56, 13.35], [4.57, 5.04, 13.16], [0.16, 5.27, 13.22], [2.11, 1.37, 13.21], [-1.2, 2.58, 13.32], [-1.58, 5.56, 13.27], [9.39, 3.63, 13.32], [11.15, 3.94, 13.36], [-2.17, 8.77, 13.23], [6.98, 9.25, 13.15], [8.58, 5.13, 13.31], [7.92, 1.35, 14.64], [1.59, 10.04, 14.62], [10.77, 0.23, 14.63], [9.02, -0.04, 14.55], [2.26, 6.68, 14.73], [6.54, 6.38, 14.73], [4.75, 10.34, 14.7], [1.21, 5.28, 14.61], [1.59, 2.28, 14.6], [4.02, 4.12, 14.58], [2.28, 3.9, 14.48], [-4.54, 10.61, 14.71], [-0.16, 10.22, 14.71], [4.69, 2.49, 14.71], [7.97, 9.19, 14.57], [8.25, 6.12, 14.67], [-2.75, 7.95, 14.63], [-4.51, 7.73, 14.5], [8.97, 2.75, 14.74], [-0.16, 2.51, 14.72], [-2.04, 6.37, 14.74], [5.53, 6.37, 16.13], [5.23, 9.42, 16.11], [2.74, 7.6, 16.14], [4.49, 7.8, 16.1], [11.28, 1.03, 16.11], [6.97, 1.4, 16.12], [2.03, 9.21, 16.11], [-1.21, 10.26, 16.11], [5.22, 1.61, 16.13], [-4.02, 11.5, 16.11], [4.5, -0.02, 16.09], [4.51, 4.93, 16.08], [0.23, 5.32, 16.09], [2.03, 1.41, 16.08], [-1.2, 2.45, 16.14], [-1.53, 5.49, 16.14], [9.51, 3.67, 16.13], [11.27, 3.87, 16.11], [-2.26, 8.83, 16.08], [6.99, 9.21, 16.06], [8.77, 5.29, 16.12], [7.97, 1.41, 17.54], [1.54, 10.08, 17.54], [10.78, 0.18, 17.54], [9.02, -0.02, 17.53], [2.24, 6.75, 17.58], [6.53, 6.35, 17.57], [4.75, 10.28, 17.55], [1.21, 5.32, 17.54], [1.54, 2.27, 17.53], [4.01, 4.08, 17.52], [2.26, 3.89, 17.51], [-4.53, 10.66, 17.56], [-0.23, 10.25, 17.55], [4.74, 2.47, 17.57], [7.97, 9.22, 17.51], [8.29, 6.17, 17.54], [-2.75, 7.98, 17.52], [-4.51, 7.79, 17.5], [9.0, 2.84, 17.57], [-0.22, 2.44, 17.58], [-2.01, 6.37, 17.57], [5.54, 6.37, 19.02], [5.22, 9.41, 18.98], [2.75, 7.61, 19.03], [4.5, 7.8, 19.03], [11.29, 1.02, 18.98], [6.98, 1.44, 18.98], [2.01, 9.22, 18.98], [-1.22, 10.28, 18.98], [5.22, 1.61, 19.02], [-4.02, 11.51, 19.01], [4.5, -0.01, 19.02], [4.52, 4.93, 18.97], [0.22, 5.34, 18.98], [2.02, 1.41, 18.98], [-1.21, 2.47, 19.02], [-1.54, 5.51, 19.02], [9.51, 3.7, 19.0], [-2.25, 3.9, 19.03], [-2.24, 8.83, 18.96], [6.99, 9.24, 18.95], [8.77, 5.32, 18.97], [7.98, 1.43, 20.41], [1.53, 10.09, 20.4], [10.78, 0.18, 20.41], [9.01, -0.0, 20.44], [2.24, 6.76, 20.47], [6.54, 6.37, 20.46], [4.74, 10.27, 20.42], [1.21, 5.33, 20.42], [1.54, 2.28, 20.41], [4.01, 4.09, 20.41], [2.25, 3.9, 20.44], [-4.51, 10.66, 20.46], [-0.23, 10.28, 20.42], [4.74, 2.48, 20.47], [7.97, 9.23, 20.39], [8.29, 6.19, 20.4], [-2.75, 7.99, 20.4], [-4.51, 7.8, 20.41], [9.02, 2.86, 20.42], [-0.22, 2.46, 20.47], [-2.03, 6.38, 20.46], [3.64, 10.94, 2.86], [8.99, 1.59, 2.87], [7.65, 3.9, 2.77], [6.32, 6.28, 2.85], [4.99, 8.61, 2.74], [6.3, 10.95, 2.76], [11.73, 1.58, 2.79], [10.34, 3.92, 2.74], [9.01, 6.21, 2.77], [7.63, 8.62, 2.77], [-4.48, 10.92, 2.84], [0.92, 1.55, 2.78], [-0.49, 3.94, 2.81], [-1.83, 6.24, 2.85], [-3.12, 8.61, 2.76], [-1.8, 10.9, 2.74], [3.6, 1.51, 2.81], [2.26, 3.91, 2.82], [0.88, 6.25, 2.78], [-0.43, 8.59, 2.76], [0.9, 10.91, 2.86], [6.29, 1.58, 2.79], [4.97, 3.93, 2.78], [3.66, 6.27, 2.81], [2.26, 8.57, 2.79], [4.97, 10.15, 4.93], [10.37, 0.81, 4.94], [9.01, 3.16, 4.95], [7.67, 5.47, 4.93], [6.3, 7.83, 4.94], [7.65, 10.16, 4.9], [-0.45, 0.79, 4.92], [11.7, 3.13, 4.94], [10.35, 5.46, 4.93], [-4.5, 7.81, 4.93], [-3.14, 10.15, 4.93], [2.25, 0.79, 4.91], [0.89, 3.12, 4.92], [-0.45, 5.48, 4.91], [-1.8, 7.82, 4.92], [-0.47, 10.15, 4.92], [4.96, 0.78, 4.94], [3.62, 3.13, 4.93], [2.26, 5.49, 4.93], [0.9, 7.81, 4.93], [2.26, 10.15, 4.93], [7.65, 0.79, 4.94], [6.31, 3.14, 4.94], [4.96, 5.47, 4.91], [3.6, 7.82, 4.94], [3.61, 10.94, 7.1], [9.02, 1.59, 7.11], [7.68, 3.94, 7.08], [6.31, 6.25, 7.1], [4.92, 8.62, 7.05], [6.31, 10.94, 7.06], [11.74, 1.56, 7.09], [10.37, 3.9, 7.09], [9.01, 6.27, 7.09], [7.67, 8.6, 7.05], [-4.5, 10.95, 7.07], [0.91, 1.58, 7.09], [-0.43, 3.89, 7.09], [-1.8, 6.27, 7.09], [-3.17, 8.6, 7.05], [-1.78, 10.96, 7.07], [3.62, 1.6, 7.09], [2.26, 3.92, 7.04], [0.91, 6.26, 7.08], [-0.46, 8.61, 7.07], [0.9, 10.96, 7.08], [6.32, 1.61, 7.1], [4.97, 3.94, 7.12], [3.6, 6.25, 7.11], [2.23, 8.6, 7.09], [4.96, 10.18, 9.22], [10.38, 0.79, 9.23], [9.02, 3.17, 9.24], [7.68, 5.6, 9.27], [6.32, 7.83, 9.11], [7.62, 10.1, 9.12], [-0.41, 0.73, 9.25], [-1.72, 3.07, 9.21], [10.34, 5.47, 9.16], [-4.56, 7.82, 9.26], [-3.14, 10.17, 9.13], [2.26, 0.82, 9.16], [0.91, 3.09, 9.26], [-0.41, 5.45, 9.13], [-1.83, 7.88, 9.16], [-0.43, 10.18, 9.21], [4.99, 0.88, 9.21], [3.64, 3.16, 9.25], [2.22, 5.48, 9.26], [0.85, 7.82, 9.24], [2.24, 10.16, 9.21], [7.68, 0.83, 9.22], [6.33, 3.21, 9.26], [4.99, 5.5, 9.22], [3.51, 7.78, 9.2], [3.57, 10.9, 11.27], [9.04, 1.6, 11.29], [7.71, 4.1, 11.37], [4.81, 8.49, 11.18], [6.42, 10.7, 11.38], [11.77, 1.37, 11.3], [10.55, 3.86, 11.23], [6.96, 7.18, 11.4], [-4.53, 10.87, 11.07], [0.99, 1.51, 11.36], [-0.33, 3.9, 11.38], [-1.77, 6.27, 11.1], [-3.07, 8.72, 11.31], [-1.84, 11.07, 11.22], [3.6, 1.68, 11.36], [2.26, 3.9, 11.25], [0.83, 6.22, 11.35], [-0.55, 8.58, 11.31], [0.95, 11.03, 11.27], [6.46, 1.69, 11.29], [4.96, 3.98, 11.35], [3.49, 6.17, 11.38], [2.12, 8.67, 11.28], [9.32, 6.34, 11.86]]}, "notes_on_the_results": {"doubts": ["For Mg as an interstitial, or on a site beside an interstitial Ru atom, at the interface: it probably lies lower just beyond the searched zone, so it may not stay at the interface.", "For Mg as an interstitial, or on a site beside an interstitial Ru atom, at the interface: the final single point at its highest point along [2-1-10] is magnetic, which lowers it by 0.08 eV in r²SCAN, and it wasn't relaxed in that state.", "For Mg as an interstitial, or on a site beside an interstitial Ru atom, at the interface: the final single point at its highest point along [01-10] is magnetic, which lowers it by 0.08 eV in r²SCAN, and it wasn't relaxed in that state."]}, "run_times": ["search for forms and paths on the learned potential PET-MAD, 25 runs (95 to 319 atoms): 2 to 14,906 s each on 8 vCPUs (AMD EPYC, AMD EPYC 9755, Intel Xeon).", "search for forms and paths on the learned potential PET-MAD, 2 runs (317 to 319 atoms): 8,051 to 23,334 s each on 16 vCPUs (AMD EPYC, Intel Xeon).", "force constants on the learned potential PET-MAD, from which DFT's optimiser starts, 14 runs (317 to 319 atoms): 145 to 983 s each on 8 vCPUs (AMD EPYC, AMD EPYC 9755, Intel Xeon).", "r²SCAN relaxations of forms, paths and saddles in our DFT code, 20 runs (317 to 319 atoms): 16 to 267 s each on one H100.", "r²SCAN single point, with a search for lower electronic states, in our DFT code, 13 runs (317 to 319 atoms): 103 to 185 s each on one H100.", "PBEsol stresses of the perfect crystal, for its lattice, in our DFT code (2 atoms): 13 s on 16 vCPUs (AMD EPYC).", "PBEsol single point, with a search for lower electronic states, in our DFT code, 6 runs (317 to 319 atoms): 55 to 76 s each on one H100.", "RPBE stresses of the perfect crystal, for its lattice, in our DFT code (2 atoms): 13 s on 16 vCPUs (AMD EPYC).", "RPBE single point, with a search for lower electronic states, in our DFT code, 6 runs (317 to 319 atoms): 61 to 148 s each on one H100.", "r²SCAN single point, with a search for lower electronic states, in our DFT code (318 atoms): 100 s on one H200.", "PBEsol single point, with a search for lower electronic states, in our DFT code (318 atoms): 60 s on one H200.", "RPBE single point, with a search for lower electronic states, in our DFT code (318 atoms): 60 s on one H200.", "r²SCAN relaxations of forms, paths and saddles in our DFT code, 8 runs (95 to 96 atoms): 231 to 819 s each on 8 vCPUs (AMD EPYC, AMD EPYC 9755, Intel Xeon, Intel Xeon 6975P-C).", "r²SCAN single point, with a search for lower electronic states, in our DFT code, 8 runs (95 to 96 atoms): 584 to 1,792 s each on 8 vCPUs (AMD EPYC, AMD EPYC 9755).", "PBEsol single point, with a search for lower electronic states, in our DFT code, 5 runs (95 to 96 atoms): 355 to 722 s each on 8 vCPUs (AMD EPYC, AMD EPYC 9755).", "RPBE single point, with a search for lower electronic states, in our DFT code, 5 runs (95 to 96 atoms): 338 to 680 s each on 8 vCPUs (AMD EPYC, AMD EPYC 9755, Intel Xeon)."]}